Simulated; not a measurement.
{"material": "NbIr₃ on 6H-SiC(0001)", "family": "contacts to silicon carbide", "design": {"semiconductor": "6H-SiC", "face": "(0001)", "contact": "NbIr3"}, "name": "NbIr₃ on 6H-SiC(0001)", "semiconductor": "6H-SiC", "semiconductor_face": "(0001)", "contact": "NbIr3", "contact_structure": "relaxed from COD 1538111", "contact_space_group": "Pm-3m", "spin": "none, so any magnetic order is left out", "terminating_element": null, "segregated_element": null, "method": "Periodic cells of alternating semiconductor and contact, each with two interfaces and its own orientation of the contact, which takes the strain. The learned potential PET-MAD chose each cell's endings and arrangement. Our DFT code then relaxed all but the semiconductor's middle in r²SCAN (PAW, 480 eV). A barrier joins r²SCAN's Fermi level to the bulk's HSE06 band edges through the electrostatic potential in that middle, with spin–orbit coupling in the valence edge. It is the named face's, and the interface energy is the mean of that face's and the opposite one's. The interface energy is against the bulk semiconductor and the strained contact, whose strain energy is the learned potential's, at the chemical potentials given, which are in the middle of any range that is left free, and against the pure element for any added atoms. That with no reservoir has each cell at the potentials that favour it least, of those that the two crystals allow. A relaxation has settled once its forces are under 0.12 eV/Å and the next step promises under 0.03 eV, or once they are under 0.35 eV/Å and two steps have gained under 0.03 eV.", "check_against_measurements": {"summary": "This method failed its comparison with measurements on such contacts. Against 8 published barriers of cleanly laid or reacted contacts on bare 6H-SiC, it was 0.39 eV off (root mean square), and 0.18 eV too high on average. Seven more, on oxygen-covered 3C-SiC, were 0.71 eV too low. Over all 15, the difference between two contacts was 0.51 eV off, which is worse than the 0.41 eV of predicting none, and had the right sign in only 12 of 23 pairs that differ by 0.2 eV or more. Most compounds, and interface energies, are unchecked. The calculated gaps are 0.11 to 0.14 eV under the measured ones in Hara's thesis (Kyoto University). So these values are this method's, and aren't known to be a real contact's.", "properties": {}}, "notes": ["with one cell, the barrier is that of the arrangement found, and another search could give a different one", "on this polar face the barrier is rough, as the potential's slope in the semiconductor's middle is followed in a straight line to the face", "every interface is clean and at 0 K; the search lets the outer 3 to 4 Å of each crystal mix, which for a reactive metal can take up most or all of the contact, as that may be only 11 Å thick", "the search is short and can miss the lowest arrangement, and the barriers have no image lowering or band bending", "the k-mesh is shifted to leave out the zone's centre, so states at a band's very edge aren't sampled; a negative barrier means that the Fermi level lies in the band, and its size is rough", "VASP supplied the band edges' small steps from the k-mesh to the true extrema, and the spin–orbit shift", "the search could add or remove outer atoms, so the element that meets the contact needn't be the one that usually ends this face"], "electron_barrier_eV": 1.9, "hole_barrier_eV": 1.01, "hse06_band_gap_eV": 2.91, "interface_energy_J_per_m2": 1.43, "interface_energy_with_no_reservoir_J_per_m2": 2.26, "values_are": "means over the cells", "cells_without_a_result": 0, "barrier_standard_error_eV": 0.27, "barrier_standard_error_is": "from the 0.27 eV by which such a contact's cells usually scatter", "chemical_potentials_against_the_elements_eV": {"Si": -0.36, "C": -0.36, "Nb": -1.35, "Ir": -0.45}, "cells": [{"contact_face": "(100)", "contact_strains_percent": [0.4, -3.4], "area_angstrom2": 73.8, "formula": "C72Ir54Nb15Si82", "electron_barrier_eV": 1.9, "hole_barrier_eV": 1.01, "interface_energy_J_per_m2": 1.43, "rough_electron_barrier_at_the_opposite_face_eV": 0.51, "k_mesh": [6, 2, 1], "largest_force_eV_per_angstrom": 0.1, "relaxation_settled": true, "thickest_mixed_layer_angstrom": 0.1, "contact_atoms": 69, "contact_atoms_over_3.6_angstrom_from_the_semiconductors": 39, "structure_from_the_learned_potential": {"lattice_angstrom": [[0.0, 5.329, 0.0], [-13.845, -2.664, 0.0], [-3.206, -1.253, 35.9]], "species": ["Ir", "Ir", "Nb", "Ir", "Nb", "Ir", "Ir", "Nb", "Nb", "Nb", "Ir", "Ir", "Ir", "Ir", "Ir", "Ir", "Ir", "Ir", "Ir", "Ir", "Si", "Si", "Si", "Si", "Si", "Si", "Si", "Si", "Si", "C", "C", "C", "C", "C", "C", "C", "C", "C", "Si", "Si", "Si", "Si", "Si", "Si", "Si", "Si", "Si", "C", "C", "C", "C", "C", "C", "C", "C", "C", "Si", "Si", "Si", "Si", "Si", "Si", "Si", "Si", "Si", "C", "C", "C", "C", "C", "C", "C", "C", "C", "Si", "Si", "Si", "Si", "Si", "Si", "Si", "Si", "Si", "C", "C", "C", "C", "C", "C", "C", "C", "C", "Si", "Si", "Si", "Si", "Si", "Si", "Si", "Si", "Si", "C", "C", "C", "C", "C", "C", "C", "C", "C", "Si", "Si", "Si", "Si", "Si", "Si", "Si", "Si", "Si", "C", "C", "C", "C", "C", "C", "C", "C", "C", "Si", "Si", "Si", "Si", "Si", "Si", "Si", "Si", "Si", "C", "C", "C", "C", "C", "C", "C", "C", "C", "Si", "Si", "Si", "Si", "Si", "Si", "Si", "Si", "Si", "C", "C", "C", "C", "C", "C", "C", "C", "C", "Si", "Si", "Si", "Si", "Si", "Si", "Si", "Si", "Si", "Ir", "Ir", "Ir", "Ir", "Ir", "Ir", "Ir", "Ir", "Si", "Ir", "Nb", "Nb", "Nb", "Ir", "Ir", "Ir", "Nb", "Ir", "Nb", "Ir", "Ir", "Ir", "Ir", "Ir", "Ir", "Ir", "Ir", "Ir", "Ir", "Ir", "Nb", "Nb", "Nb", "Nb", "Nb", "Ir", "Ir", "Ir", "Ir", "Ir", "Ir", "Ir", "Ir", "Ir", "Ir", "Ir", "Ir", "Ir", "Ir", "Ir"], "cartesian_positions_angstrom": [[-9.539, 1.757, -13.342], [-1.228, 4.421, -13.341], [-6.792, 1.757, -13.329], [-12.304, -0.907, -13.281], [-3.981, 4.422, -13.332], [-6.718, -0.906, -13.279], [-4.059, 1.76, -13.276], [-1.256, 1.762, -13.317], [-9.512, -0.904, -13.322], [-12.306, 1.755, -13.316], [-8.155, 3.079, -11.354], [-2.618, 0.415, -11.359], [-8.149, 0.441, -11.343], [-2.621, 3.105, -11.339], [-13.745, -2.247, -11.332], [-10.872, 3.084, -11.336], [-13.743, 0.438, -11.321], [-10.867, 0.436, -11.318], [-5.38, 0.427, -11.177], [-5.392, 3.093, -11.185], [-12.304, 1.76, -9.854], [-1.312, 4.434, -9.834], [-9.458, 1.768, -9.833], [-3.66, 1.746, -9.779], [-7.112, -0.915, -9.779], [-4.104, 4.411, -9.758], [-6.665, 1.75, -9.758], [-13.45, -0.911, -9.498], [-11.162, -0.912, -9.496], [-9.272, 1.775, -7.922], [-1.498, 4.439, -7.922], [-3.169, 1.764, -7.919], [-7.601, -0.901, -7.92], [-12.308, 1.77, -7.907], [-6.237, 1.768, -7.896], [-4.532, 4.432, -7.897], [-0.031, 1.775, -7.733], [-10.738, -0.89, -7.732], [-9.175, 0.002, -7.271], [-1.595, 2.665, -7.272], [-6.104, 0.0, -7.253], [-4.665, 2.665, -7.252], [-3.039, 0.004, -7.246], [-7.732, 2.668, -7.246], [-13.839, 2.643, -7.206], [-10.776, 2.643, -7.206], [-12.308, 0.016, -7.154], [-12.308, 0.01, -5.297], [-9.202, 0.003, -5.366], [-10.772, 2.65, -5.33], [-6.133, 0.001, -5.362], [-7.708, 2.669, -5.359], [-3.063, 0.004, -5.358], [-4.637, 2.666, -5.361], [0.001, -0.014, -5.33], [-1.569, 2.668, -5.367], [-0.016, 1.776, -4.713], [-10.754, -0.888, -4.713], [-12.307, 1.779, -4.687], [-7.68, -0.886, -4.718], [-9.228, 1.771, -4.709], [-4.606, 4.442, -4.718], [-6.164, 1.778, -4.718], [-1.542, 4.435, -4.709], [-3.09, 1.778, -4.718], [0.0, 1.776, -2.831], [-10.768, -0.888, -2.831], [-12.307, 1.776, -2.831], [-7.692, -0.888, -2.831], [-9.23, 1.776, -2.831], [-4.615, 4.441, -2.831], [-6.153, 1.776, -2.831], [-1.538, 4.441, -2.831], [-3.077, 1.776, -2.831], [-1.538, 0.888, -2.204], [-12.307, -1.776, -2.204], [0.0, 3.553, -2.204], [-9.23, -1.776, -2.204], [-10.768, 0.888, -2.204], [-6.153, 3.553, -2.204], [-7.692, 0.888, -2.204], [-3.077, 3.553, -2.204], [-4.615, 0.888, -2.204], [-1.538, 0.888, -0.317], [-12.307, -1.776, -0.317], [0.0, 3.553, -0.317], [-9.23, -1.776, -0.317], [-10.768, 0.888, -0.317], [-6.153, 3.553, -0.317], [-7.692, 0.888, -0.317], [-3.077, 3.553, -0.317], [-4.615, 0.888, -0.317], [-12.307, 0.0, 0.314], [-9.23, 0.0, 0.314], [-10.768, 2.664, 0.314], [-6.153, 0.0, 0.314], [-7.692, 2.664, 0.314], [-3.077, 0.0, 0.314], [-4.615, 2.664, 0.314], [0.0, 0.0, 0.314], [-1.538, 2.664, 0.314], [-12.307, 0.0, 2.206], [-9.23, 0.0, 2.206], [-10.768, 2.664, 2.206], [-6.153, 0.0, 2.206], [-7.692, 2.664, 2.206], [-3.077, 0.0, 2.206], [-4.615, 2.664, 2.206], [0.0, 0.0, 2.206], [-1.538, 2.664, 2.206], [-1.538, 0.888, 2.831], [-12.307, -1.776, 2.831], [0.0, 3.553, 2.831], [-9.23, -1.776, 2.831], [-10.768, 0.888, 2.831], [-6.153, 3.553, 2.831], [-7.692, 0.888, 2.831], [-3.077, 3.553, 2.831], [-4.615, 0.888, 2.831], [-1.539, 0.888, 4.716], [-12.307, -1.774, 4.714], [-0.0, 3.555, 4.716], [-9.23, -1.776, 4.715], [-10.768, 0.889, 4.715], [-6.153, 3.555, 4.717], [-7.691, 0.89, 4.715], [-3.077, 3.552, 4.72], [-4.614, 0.888, 4.716], [-0.001, 1.777, 5.347], [-10.768, -0.887, 5.349], [-12.305, 1.778, 5.347], [-7.694, -0.886, 5.349], [-9.229, 1.777, 5.35], [-4.615, 4.442, 5.354], [-6.153, 1.778, 5.348], [-1.539, 4.442, 5.354], [-3.077, 1.773, 5.354], [-13.846, -0.886, 7.228], [-12.3, 1.78, 7.228], [-6.155, 1.781, 7.23], [-7.7, -0.884, 7.232], [-10.771, -0.884, 7.232], [-9.227, 1.781, 7.234], [-3.077, 1.768, 7.24], [-1.538, 4.444, 7.242], [-4.616, 4.444, 7.242], [-13.834, 2.668, 7.863], [-6.165, 0.005, 7.863], [-4.615, 2.662, 7.867], [-1.539, 2.662, 7.869], [-12.31, 0.004, 7.867], [-7.69, 2.671, 7.873], [-10.764, 2.669, 7.872], [-9.238, 0.007, 7.874], [-3.076, -0.007, 7.894], [-4.614, 2.659, 9.746], [-1.54, 2.658, 9.751], [-13.814, 2.669, 9.749], [-12.319, 0.003, 9.75], [-6.185, 0.01, 9.751], [-7.682, 2.677, 9.763], [-9.252, 0.01, 9.765], [-10.755, 2.669, 9.762], [-3.075, -0.022, 9.809], [-4.663, 4.423, 10.412], [-1.483, 4.426, 10.416], [-13.844, -0.883, 10.426], [-6.153, 1.783, 10.429], [-3.075, 1.78, 10.44], [-10.783, -0.886, 10.426], [-9.219, 1.787, 10.433], [-12.292, 1.762, 10.44], [-7.717, -0.881, 10.44], [-5.543, -0.734, 12.693], [-0.575, 4.372, 12.693], [-11.48, 1.857, 12.717], [-8.461, -0.874, 12.724], [-8.658, 1.788, 12.754], [-11.298, -0.804, 12.758], [-0.27, 1.721, 12.788], [-5.83, 1.922, 12.787], [-3.049, 4.521, 12.836], [-3.051, 1.821, 12.84], [-7.181, 3.199, 14.625], [-12.772, -2.201, 14.632], [-9.973, 0.503, 14.644], [-12.767, 0.485, 14.645], [-7.176, 0.508, 14.647], [-9.976, 3.163, 14.646], [-4.471, 0.57, 14.766], [-4.385, 3.211, 14.719], [-1.628, 3.1, 14.762], [-1.709, 0.458, 14.732], [-0.268, 4.491, 16.694], [-11.373, -0.841, 16.649], [-5.835, -0.822, 16.691], [-3.056, 1.836, 16.715], [-8.577, 1.845, 16.642], [-3.053, 4.498, 16.722], [-0.281, 1.82, 16.679], [-8.592, -0.823, 16.649], [-5.816, 1.85, 16.68], [-11.353, 1.825, 16.654], [-1.661, 3.167, 18.65], [-12.726, -2.172, 18.632], [-7.229, 3.18, 18.63], [-4.439, 0.504, 18.643], [-9.968, 0.503, 18.591], [-1.655, 0.5, 18.653], [-12.731, 0.492, 18.64], [-7.214, 0.513, 18.632], [-4.457, 3.169, 18.665], [-9.974, 3.166, 18.618], [-0.282, 4.499, 20.613], [-11.338, -0.83, 20.61], [-5.843, -0.822, 20.619], [-3.048, 1.834, 20.612], [-8.598, 1.837, 20.609], [-3.046, 4.502, 20.619], [-0.278, 1.83, 20.613], [-8.592, -0.827, 20.609], [-5.844, 1.838, 20.62], [-11.34, 1.835, 20.609]]}, "structure_relaxed_in_r2scan": {"lattice_angstrom": [[0.0, 5.329, 0.0], [-13.845, -2.664, 0.0], [-3.199, -1.271, 35.905]], "species": ["Ir", "Ir", "Nb", "Ir", "Nb", "Ir", "Ir", "Nb", "Nb", "Nb", "Ir", "Ir", "Ir", "Ir", "Ir", "Ir", "Ir", "Ir", "Ir", "Ir", "Si", "Si", "Si", "Si", "Si", "Si", "Si", "Si", "Si", "C", "C", "C", "C", "C", "C", "C", "C", "C", "Si", "Si", "Si", "Si", "Si", "Si", "Si", "Si", "Si", "C", "C", "C", "C", "C", "C", "C", "C", "C", "Si", "Si", "Si", "Si", "Si", "Si", "Si", "Si", "Si", "C", "C", "C", "C", "C", "C", "C", "C", "C", "Si", "Si", "Si", "Si", "Si", "Si", "Si", "Si", "Si", "C", "C", "C", "C", "C", "C", "C", "C", "C", "Si", "Si", "Si", "Si", "Si", "Si", "Si", "Si", "Si", "C", "C", "C", "C", "C", "C", "C", "C", "C", "Si", "Si", "Si", "Si", "Si", "Si", "Si", "Si", "Si", "C", "C", "C", "C", "C", "C", "C", "C", "C", "Si", "Si", "Si", "Si", "Si", "Si", "Si", "Si", "Si", "C", "C", "C", "C", "C", "C", "C", "C", "C", "Si", "Si", "Si", "Si", "Si", "Si", "Si", "Si", "Si", "C", "C", "C", "C", "C", "C", "C", "C", "C", "Si", "Si", "Si", "Si", "Si", "Si", "Si", "Si", "Si", "Ir", "Ir", "Ir", "Ir", "Ir", "Ir", "Ir", "Ir", "Si", "Ir", "Nb", "Nb", "Nb", "Ir", "Ir", "Ir", "Nb", "Ir", "Nb", "Ir", "Ir", "Ir", "Ir", "Ir", "Ir", "Ir", "Ir", "Ir", "Ir", "Ir", "Nb", "Nb", "Nb", "Nb", "Nb", "Ir", "Ir", "Ir", "Ir", "Ir", "Ir", "Ir", "Ir", "Ir", "Ir", "Ir", "Ir", "Ir", "Ir", "Ir"], "cartesian_positions_angstrom": [[-9.531, 1.762, -13.348], [-1.24, 4.427, -13.345], [-6.792, 1.76, -13.352], [-12.301, -0.904, -13.303], [-3.981, 4.426, -13.355], [-6.727, -0.903, -13.311], [-4.049, 1.762, -13.309], [-1.244, 1.763, -13.326], [-9.523, -0.903, -13.331], [-12.307, 1.762, -13.307], [-8.14, 3.078, -11.354], [-2.631, 0.415, -11.352], [-8.134, 0.446, -11.334], [-2.637, 3.113, -11.332], [-13.744, -2.249, -11.302], [-10.869, 3.079, -11.302], [-13.748, 0.45, -11.304], [-10.866, 0.448, -11.302], [-5.379, 0.425, -11.184], [-5.391, 3.09, -11.183], [-12.306, 1.759, -9.856], [-1.332, 4.438, -9.838], [-9.436, 1.77, -9.837], [-3.627, 1.748, -9.773], [-7.142, -0.917, -9.774], [-4.146, 4.414, -9.76], [-6.624, 1.75, -9.76], [-13.425, -0.895, -9.481], [-11.186, -0.898, -9.48], [-9.263, 1.773, -7.928], [-1.506, 4.438, -7.929], [-3.177, 1.761, -7.915], [-7.592, -0.904, -7.915], [-12.307, 1.767, -7.916], [-6.238, 1.766, -7.896], [-4.53, 4.431, -7.896], [-0.053, 1.765, -7.727], [-10.715, -0.9, -7.726], [-9.166, 0.0, -7.272], [-1.602, 2.664, -7.272], [-6.103, 0.0, -7.25], [-4.666, 2.665, -7.25], [-3.042, 0.001, -7.244], [-7.727, 2.665, -7.244], [-13.843, 2.637, -7.213], [-10.771, 2.636, -7.212], [-12.307, -0.001, -7.174], [-12.307, 0.008, -5.307], [-9.198, 0.006, -5.364], [-10.772, 2.647, -5.332], [-6.131, 0.004, -5.359], [-7.707, 2.67, -5.354], [-3.062, 0.006, -5.354], [-4.638, 2.668, -5.359], [0.004, -0.017, -5.332], [-1.571, 2.671, -5.364], [-0.014, 1.775, -4.72], [-10.754, -0.889, -4.72], [-12.307, 1.774, -4.692], [-7.68, -0.884, -4.718], [-9.229, 1.772, -4.71], [-4.606, 4.444, -4.718], [-6.163, 1.779, -4.718], [-1.54, 4.436, -4.71], [-3.088, 1.78, -4.718], [0.0, 1.776, -2.831], [-10.768, -0.888, -2.831], [-12.307, 1.776, -2.831], [-7.692, -0.888, -2.831], [-9.23, 1.776, -2.831], [-4.615, 4.441, -2.831], [-6.153, 1.776, -2.831], [-1.538, 4.441, -2.831], [-3.077, 1.776, -2.831], [-1.538, 0.888, -2.204], [-12.307, -1.776, -2.204], [0.0, 3.553, -2.204], [-9.23, -1.776, -2.204], [-10.768, 0.888, -2.204], [-6.153, 3.553, -2.204], [-7.692, 0.888, -2.204], [-3.077, 3.553, -2.204], [-4.615, 0.888, -2.204], [-1.538, 0.888, -0.317], [-12.307, -1.776, -0.317], [0.0, 3.553, -0.317], [-9.23, -1.776, -0.317], [-10.768, 0.888, -0.317], [-6.153, 3.553, -0.317], [-7.692, 0.888, -0.317], [-3.077, 3.553, -0.317], [-4.615, 0.888, -0.317], [-12.307, 0.0, 0.314], [-9.23, 0.0, 0.314], [-10.768, 2.664, 0.314], [-6.153, 0.0, 0.314], [-7.692, 2.664, 0.314], [-3.077, 0.0, 0.314], [-4.615, 2.664, 0.314], [0.0, 0.0, 0.314], [-1.538, 2.664, 0.314], [-12.307, 0.0, 2.206], [-9.23, 0.0, 2.206], [-10.768, 2.664, 2.206], [-6.153, 0.0, 2.206], [-7.692, 2.664, 2.206], [-3.077, 0.0, 2.206], [-4.615, 2.664, 2.206], [0.0, 0.0, 2.206], [-1.538, 2.664, 2.206], [-1.538, 0.888, 2.831], [-12.307, -1.776, 2.831], [0.0, 3.553, 2.831], [-9.23, -1.776, 2.831], [-10.768, 0.888, 2.831], [-6.153, 3.553, 2.831], [-7.692, 0.888, 2.831], [-3.077, 3.553, 2.831], [-4.615, 0.888, 2.831], [-1.54, 0.89, 4.711], [-12.307, -1.774, 4.71], [-0.0, 3.556, 4.714], [-9.232, -1.775, 4.712], [-10.767, 0.89, 4.713], [-6.154, 3.558, 4.714], [-7.692, 0.891, 4.711], [-3.077, 3.554, 4.717], [-4.615, 0.89, 4.711], [-0.001, 1.778, 5.343], [-10.77, -0.886, 5.346], [-12.306, 1.78, 5.345], [-7.696, -0.885, 5.345], [-9.229, 1.779, 5.347], [-4.614, 4.446, 5.35], [-6.154, 1.781, 5.342], [-1.539, 4.446, 5.352], [-3.078, 1.775, 5.349], [-13.847, -0.884, 7.22], [-12.3, 1.783, 7.226], [-6.154, 1.786, 7.219], [-7.702, -0.881, 7.226], [-10.774, -0.882, 7.228], [-9.226, 1.783, 7.23], [-3.079, 1.774, 7.232], [-1.537, 4.45, 7.238], [-4.618, 4.45, 7.235], [-13.833, 2.674, 7.864], [-6.167, 0.011, 7.854], [-4.617, 2.67, 7.862], [-1.54, 2.667, 7.859], [-12.313, 0.007, 7.863], [-7.687, 2.674, 7.866], [-10.763, 2.671, 7.868], [-9.241, 0.008, 7.87], [-3.079, 0.0, 7.892], [-4.616, 2.673, 9.74], [-1.544, 2.67, 9.732], [-13.81, 2.687, 9.762], [-12.322, 0.012, 9.744], [-6.189, 0.024, 9.741], [-7.674, 2.689, 9.757], [-9.26, 0.023, 9.767], [-10.748, 2.679, 9.76], [-3.081, -0.009, 9.815], [-4.678, 4.434, 10.401], [-1.486, 4.43, 10.392], [-13.852, -0.859, 10.419], [-6.15, 1.788, 10.415], [-3.08, 1.802, 10.421], [-10.792, -0.881, 10.421], [-9.21, 1.801, 10.421], [-12.28, 1.764, 10.432], [-7.719, -0.871, 10.424], [-5.56, -0.768, 12.705], [-0.633, 4.404, 12.692], [-11.468, 1.852, 12.728], [-8.483, -0.883, 12.728], [-8.653, 1.78, 12.769], [-11.292, -0.814, 12.779], [-0.284, 1.739, 12.798], [-5.816, 1.878, 12.789], [-3.122, 4.265, 12.801], [-3.022, 1.771, 12.81], [-7.186, 3.178, 14.58], [-12.76, -2.197, 14.601], [-9.967, 0.496, 14.621], [-12.758, 0.483, 14.659], [-7.171, 0.501, 14.664], [-9.972, 3.159, 14.679], [-4.442, 0.535, 14.72], [-4.394, 3.17, 14.739], [-1.612, 3.094, 14.743], [-1.694, 0.47, 14.77], [-0.265, 4.475, 16.701], [-11.36, -0.85, 16.652], [-5.816, -0.842, 16.684], [-3.055, 1.822, 16.71], [-8.578, 1.837, 16.654], [-3.048, 4.484, 16.734], [-0.271, 1.81, 16.684], [-8.58, -0.83, 16.656], [-5.818, 1.825, 16.68], [-11.355, 1.814, 16.664], [-1.654, 3.15, 18.642], [-12.729, -2.184, 18.626], [-7.221, 3.165, 18.616], [-4.433, 0.49, 18.63], [-9.959, 0.492, 18.584], [-1.658, 0.484, 18.657], [-12.728, 0.48, 18.646], [-7.2, 0.499, 18.629], [-4.44, 3.156, 18.669], [-9.971, 3.157, 18.619], [-0.276, 4.484, 20.625], [-11.337, -0.842, 20.607], [-5.833, -0.838, 20.618], [-3.042, 1.821, 20.63], [-8.589, 1.824, 20.604], [-3.042, 4.487, 20.629], [-0.276, 1.819, 20.622], [-8.585, -0.84, 20.6], [-5.83, 1.824, 20.617], [-11.341, 1.823, 20.604]]}}], "notes_on_the_results": {"notes": ["the search could add or remove atoms at the chemical potentials given, as if from a reservoir, and the interface energy includes what that gained; had the two crystals been their only source, with pure elements left over, the same cells would give 2.26 J/m², or less if those elements reacted in turn"]}, "run_times": ["structure search with the learned potential PET-MAD, 2 runs (80 to 223 atoms): 487 to 1,465 s each on 16 vCPUs (AMD EPYC).", "r²SCAN relaxation in our DFT code (223 atoms): 632 s on 16 vCPUs (Intel Xeon).", "r²SCAN single point in our DFT code (223 atoms): 2,143 s on 16 vCPUs (Intel Xeon)."]}